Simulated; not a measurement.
{"formula": "LiCl", "space_group": "P6_3mc", "property": "lattice thermal conductivity", "of": {"temperature_K": 600}, "method": {"name": "the phonons' Boltzmann equation with three-phonon, four-phonon and isotope scattering, and wave-like tunnelling between branches, on forces from r²SCAN", "program": "The DFT code, phono3py 4.13 and FourPhonon 1.3, with our own scripts for the force constants", "known_error": "In our tests near 300 K, some in PBEsol, crystals that were too anharmonic for this method or had imaginary modes came out at 0.3 to 4 times the measured value."}, "notes": ["Wavevectors q are in the reciprocal axes of the conventional cell.", "The remaining notes are on the crystal's structure and ground state.", "The gap of a halide in r²SCAN is typically 25 to 35% too narrow, by our tests."], "caution": "Some of these results are doubtful; see the notes after them.", "structure": {"cell": {"a": 3.895, "c": 6.227}, "sites": [["Li", "2b", "1/3", "2/3", 0], ["Cl", "2b", "1/3", "2/3", 0.3811]], "relaxed_in": "r²SCAN", "starting_structure": "a calculated one from the Materials Cloud three-dimensional crystals database, as copied in the data set Massive Atomic Diversity"}, "values": {"conductivity_W_per_m_K": null}, "ground_state": {"method": "r²SCAN", "program": "dft", "energy_above_hull_meV_per_atom": 0, "magnetic_order": "none"}, "notes_on_the_results": {"notes": ["The conductivity isn't settled, since in displacements as large as thermal motion's at 600 K the cubic forces are 46.0% of the harmonic ones, and we trust force constants of the lattice at rest only up to 30%. The fitted force constants give no imaginary phonon.", "Its phonons' widths are on average 9.1% of their frequencies, where we trust this perturbation theory only up to 8%. Without four-phonon scattering, whose calculated rates are unsure once they are so high, the mean width would be 2.3%. The solution itself came to 4.82 W/(m K), as a mean over directions. That and the figures below may be far off, and count as no values. In our tests, crystals that were too anharmonic mostly came out at 0.4 to 0.9 times their measured conductivities, but CuI at 4 times. The force constants were fitted to the forces in 108 randomly displaced supercells, with Born charges found by perturbation theory with r²SCAN.", "By direction, the solution came to 4.48 W/(m K) in the plane of a and b, and 5.51 along c.", "The heat capacity is 1.96 MJ/(m³ K). In displacements as large as classical thermal motion's, the cubic forces are 46% of the harmonic ones. The strongest bonds set that figure, which says little of a loosely held atom. Over all the modes, most of which carry little heat, the phonons' widths are on average 9.1% of their frequencies, and would be 2.3% without four-phonon scattering. Four-phonon collisions make 43% of the scattering of those that carry the heat.", "Half of the heat is carried by phonons below 76 cm⁻¹, and nine tenths below 129, in a spectrum that reaches 444 and whose widest gap runs from 191 to 312. Half is carried by free paths of over 8.9 nm, in modes that hold 5.3% of the heat capacity. Half is carried by phonons that are faster than 2.5 km/s, and half by those that live longer than 2.7 ps. These medians follow whichever modes still carry the heat, so more scattering can raise them.", "By frequency, in steps of 20 cm⁻¹ from zero, the shares of the heat are 4, 20, 15, 14, 15, 15, 11 and 3%, with 3% above 160. By branch, counted from the lowest at each wavevector, the first 6 carry 19, 24, 27, 16, 10 and 2%, and the other 6 together 1%.", "These are the 8 modes with the largest shares of the heat on this mesh of 3,971 wavevectors, each with its number of equivalent wavevectors, its frequency, speed and lifetime, and their joint share: branch 3 at q = (1/19, 0, 0), ×6, 24 cm⁻¹, 4.6 km/s, 66 ps, 4.3%; branch 3 at q = (1/19, 0, 1/11), ×12, 33 cm⁻¹, 4.7 km/s, 30 ps, 3.4%; branch 3 at q = (0, 0, 1/11), ×2, 25 cm⁻¹, 5.1 km/s, 93 ps, 2.4%; branch 2 at q = (1/19, 0, 1/11), ×12, 16 cm⁻¹, 2.9 km/s, 27 ps, 1.2%; branch 3 at q = (1/19, 1/19, 1/11), ×12, 48 cm⁻¹, 4.6 km/s, 10 ps, 0.9%; branch 2 at q = (1/19, 0, 0), ×6, 13 cm⁻¹, 2.4 km/s, 53 ps, 0.9%; branch 3 at q = (1/19, 0, 2/11), ×12, 51 cm⁻¹, 4.6 km/s, 10 ps, 0.9%; branch 1 at q = (1/19, 0, 1/11), ×12, 16 cm⁻¹, 2.3 km/s, 33 ps, 0.9%. The modes nearest Γ also stand for the longer waves that the mesh misses, so their shares, and those of the lowest frequencies, depend on the mesh. The four-phonon rates are sampled at random, so the lifetime and share of a mode that is scattered mostly that way can be far off.", "It would be 99% higher without four-phonon scattering, 2% higher with one isotope of each element, and 6% lower by relaxation times, which treat every collision as resisting the flow. The rise without four-phonon scattering is more than those collisions' share suggests, partly since it rests on modes with little other scattering, which are sampled coarsely. Tunnelling between modes gives 5% of it, or 0.22 W/(m K), which is left out of the shares of the heat above. Our own correction for the longest sound waves, which phono3py's mesh samples poorly, gives 6% of the conductivity. In grains of 100 nm, whose walls scatter every phonon, it is 3.90 W/(m K), or 81% as much. That includes 0.22 W/(m K) of tunnelling, which was calculated again with the walls' scattering added to the modes' widths. Of the heat in those grains, tunnelling aside, half is carried below 87 cm⁻¹ and nine tenths below 132, and the lowest three branches carry 66%. With tunnelling, the conductivity within such a grain is 3.62 W/(m K) along a, 3.62 along b and 4.46 along c. Tunnelling isn't calculated again for the mean values without four-phonon scattering and with one isotope of each element, but is held at 0.22 W/(m K).", "By the fitted force constants, the lowest optical mode at Γ is 75 cm⁻¹, moving the atoms mostly perpendicular to c, with 85% of its kinetic energy on Cl and 15% on Li; and the lowest mode of the waves that double the cell, at A, is 54 cm⁻¹, moving the atoms mostly perpendicular to c, with 84% of its kinetic energy on Cl and 16% on Li. A mode can be low because its atoms are heavy, so these shares needn't show which atom is held most loosely.", "At 600 K its phonons are strongly damped. Heat then also shifts their frequencies, which is left out, and can change the value by a third or more.", "A separate calculation of its harmonic spectrum, by frozen waves, found no imaginary mode at its own wavevectors."]}, "run_times": {"this_property": ["Drawing of randomly displaced supercells: 1 s on 4 vCPUs (AMD EPYC).", "r²SCAN single point, 112 runs: from 4 s (20 atoms, 2×2×2 k-mesh) to 16 s (32 atoms, 12 k-points) on 4 vCPUs, summing to 13 min.", "r²SCAN DFPT permittivity and Born charges with their ground state (4 atoms, 144 k-points, further k-points of its own for the field's response): 7 s on 4 vCPUs (AMD EPYC).", "phono3py and FourPhonon, phonon Boltzmann transport with three-phonon scattering and randomly sampled four-phonon processes, after a fit of force constants to given forces (4 atoms, 3,971 three-phonon q-points): 3.3 min on 16 vCPUs (AMD EPYC).", "Together these used 1.8 vCPU-hours."]}}